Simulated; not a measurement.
{"formula": "(NH4)2MnF6", "space_group": "P6_3mc", "property": "refractive index and optical absorption", "method": {"name": "r²SCAN+U+rVV10 by independent particles, moved to HSE06's gap, without excitons, local fields, phonons or spin–orbit coupling", "program": "dft", "known_error": "We have no test on magnets, and in our tests on 54 other crystals with direct gaps over 1.2 eV, it missed the refractive index measured below the gap by 3% on average."}, "notes": ["In a magnet one shift for all transitions is crude, and those within an ion's own shell, which colour many such crystals, are missing.", "The onsets share the error of HSE06's gap. In our tests on 44 magnetic insulators of 3d metals, HSE06 missed the measured gap, mostly an edge of absorption, by 0.7 eV on average, and was usually too wide.", "The remaining notes are on the crystal's structure and ground state.", "In our tests on five chlorides and bromides, the gap in r²SCAN with a U was up to 1.5 eV too narrow. We have tested no fluoride, whose gap may be several eV too narrow.", "r²SCAN+U+rVV10 can choose the wrong magnetic order, or give one to a crystal that really has none."], "caution": "The crystal's structure or ground state is in some doubt; see the notes after the results.", "values": {"refractive_index_at_long_wavelengths": 1.57, "electronic_permittivity": 2.46, "refractive_index_at_589_nm": 1.59, "birefringence_at_long_wavelengths": 0.0, "birefringence_at_589_nm": 0.0, "abbe_number": 44, "onset_of_direct_absorption_at_1_per_μm_eV": 5.74, "onset_above_band_gap_eV": 0.04, "onset_of_direct_absorption_at_10_per_μm_eV": 6.5, "direct_absorption_at_589_nm_per_μm": 0, "efficiency_of_an_ideal_solar_cell_0.5_μm_thick_by_direct_absorption_percent": 0.0}, "structure": {"cell": {"a": 5.769, "c": 9.279}, "sites": [["N", "2a", 0, 0, 0], ["N", "2b", "1/3", "2/3", 0.2286], ["H", "2a", 0, 0, 0.3898], ["H", "2b", "1/3", "2/3", 0.3386], ["H", "6c", 0.0967, 0.9033, 0.5362], ["H", "6c", 0.4294, 0.5706, 0.1912], ["Mn", "2b", "1/3", "2/3", 0.8562], ["F", "6c", 0.1844, 0.8156, 0.744], ["F", "6c", 0.4817, 0.5183, 0.9687]], "relaxed_in": "r²SCAN+U+rVV10 (U = 1.7 eV on Mn)", "starting_structure": "a calculated one from the Materials Project"}, "ground_state": {"method": "r²SCAN+U+rVV10", "program": "dft", "energy_above_hull_meV_per_atom": 31, "magnetic_order": "ferromagnetic", "kind_of_order_is_decided_in_this_method": false}, "notes_on_the_results": {"notes": ["Every transition is moved up by 1.64 eV, which makes the least direct gap 5.70 eV, as in HSE06. That is also its band gap.", "The transition across r²SCAN+U+rVV10's least direct gap, at M, is weak: its Kane energy 2|p|²/m is 0.02 eV, as a mean over polarisations (0.01 across c and 0.03 along c). Several states lie at each end, and the Kane energy is summed over those at one end. The first transition at that point whose mean Kane energy is 1 eV or more lies 1.02 eV higher.", "The polarisations' onsets lie close together: their spread, from where one reaches 1 per μm to where all do, is 0.04 eV.", "Up to 13 eV, the mean ε₂, smoothed by 0.1 eV, has 5 peaks, of which the lowest in energy and the most prominent are 0.25 at 5.9 eV, 3.2 at 7.3 eV, 5.9 at 8.2 eV and 3.3 at 9.7 eV.", "The remaining notes are on the crystal's structure and ground state.", "The magnetic order is undecided, since the lowest states are too close to rank with confidence.", "The gap depends on the order: in r²SCAN+U+rVV10 and on the same k-points, another state, with opposed spins and no net moment, has a gap that is 0.06 eV wider."]}, "run_times": {"this_property": ["HSE06 single point with band energies (34 atoms, 32 k-points, bands at 3 k-points, spin-polarised): 48 s on 16 vCPUs (AMD EPYC).", "r²SCAN+U+rVV10 single point with independent-particle optics (34 atoms, 192 k-points, 161 bands, k·p interpolation between the k-points, spin-polarised): 59 s on 16 vCPUs (AMD EPYC).", "r²SCAN+U+rVV10 single point with independent-particle optics (34 atoms, 192 k-points, 1 k-point for the optics, 59 empty bands, spin-polarised): 73 s on 16 vCPUs (Intel Xeon).", "Together these used 48 vCPU-minutes."]}}